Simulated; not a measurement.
{"formula": "TbTaO4", "space_group": "C2/c", "property": "point defect", "of": {"defect": "Mg on Tb's site"}, "method": {"name": "r²SCAN supercell at one k-point, searched from several starting structures in PBEsol, corrected for its size, and set against HSE06's band edges", "program": "VASP 6.6.1, with our DFT code for the band edges and the permittivity, and pydefect 0.10.1 for the correction", "known_error": "Twenty-four acceptors' levels were 0.26 eV from measured ones on average, and mostly too deep, and localised holes were up to 0.8 eV too deep; formation energies were 0.5 eV off for Schottky and Frenkel pairs, nearly all in halides, and a like calculation of neutral oxygen vacancies was 0.8 eV off."}, "notes": ["Charges from +3 to −1 were calculated, in a supercell of 60 atoms whose images lie 9.9 Å apart. There, at one mean-value k-point, away from Γ, VASP relaxed 19 defect structures with PBEsol, and then, with r²SCAN, the best at each charge that the defect held. A relaxation stops, often at its first step in the second functional, once it is predicted to gain under 4 meV more in the first or 8 meV in the second, and that gain is counted. One that runs out of steps may have up to 50 meV left. The size correction (after Kumagai and Oba) uses a static permittivity of 13 to 30 by axis.", "The competing phases have Tb only as trivalent, so a real phase with another valence could raise the defect's least cost.", "A real Tb ion may take a hole itself, and turn tetravalent, so a state or level that has holes on other atoms may not be real.", "This Mg has no valence electron left to give once the defect's charge is −1, so at +3 the further holes are on the host's atoms. Only the nearest neighbours are listed, so longer bonds may be left out. In such a compound of Ta, HSE06's gap may be too wide as well as too narrow, and the levels' depths err with it. The edges' error also passes into the formation energies of charged states, and of those with a shallow or localised carrier.", "The remaining notes are on the crystal's structure and ground state.", "Tb is calculated as trivalent, with its 4f electrons held in the core, so their moment and levels are left out. Its PAW file is pslibrary's, regenerated with an added f projector that was set by agreement with VASP.", "Tb's filled 4f level can really lie above the anions' bands, and narrow the gap greatly.", "The gap in r²SCAN is usually too narrow, unless a real 4f level lies inside it.", "The ground state's values with spin–orbit coupling are our DFT code's without it, plus the changes that VASP finds in r²SCAN, since our DFT code can't add it with our PAW files that hold 4f electrons in the core."], "caution": "Some of these results are doubtful; see the notes after them.", "values": {"host_band_gap_eV": 5.71, "stable_charges": [3, 0, -1], "further_charges_may_be_stable": true, "transition_levels": [{"charges": "+3/0", "above_valence_band_eV": 0.87, "below_conduction_band_eV": 4.84}, {"charges": "0/-1", "above_valence_band_eV": 0.9, "below_conduction_band_eV": 4.81, "kind": "hole localised at the defect"}], "formation_energy_with_fermi_level_at_valence_band_top_eV": {"+3": -0.03, "+2": 0.89, "+1": 2.34, "0": 2.57, "-1": 3.46}, "formation_energy_with_fermi_level_in_mid_gap_eV": 0.61, "growth_for_these_energies": {"favours_the_defect": "most", "chemical_potentials_from_elements_at_0_K_eV": {"Mg": -4.99, "Tb": -8.72}, "in_equilibrium_with": ["O₂ gas at 1000 K and 1 bar", "solid Mg₄Ta₂O₉ from the Materials Project", "solid MgTa₂O₆ from the Materials Project"]}, "unpaired_electrons_outside_4f_shells": {"+3": 0, "0": 1, "-1": 0}, "capture_of_a_carrier": {"charge_before": 0, "captures": "electron", "zero_phonon_line_eV": 4.81, "relaxation_energy_eV": 1.32, "mean_phonon_energy_meV": 44, "huang_rhys_factor": 29.8, "classical_barrier_to_nonradiative_capture_eV": 2.3, "emission_peak_if_radiative_eV": 3.49, "emission_width_at_300_K_eV": 0.68}}, "structure": {"cell": {"a": 7.01, "b": 10.995, "c": 5.07, "beta": 130.61}, "sites": [["Tb", "4e", 0, 0.1313, 0.25], ["Ta", "4e", 0, 0.6017, 0.25], ["O", "8f", 0.1564, 0.2905, 0.6602], ["O", "8f", 0.2421, 0.4686, 0.21]], "relaxed_in": "r²SCAN", "starting_structure": "a calculated one from the Materials Project"}, "ground_state": {"method": "r²SCAN", "program": "our DFT code", "energy_above_hull_meV_per_atom": 0, "magnetic_order_without_4f_moments": "none"}, "notes_on_the_results": {"notes": ["Aligned by the mean electrostatic potential, HSE06's valence-band top lies 0.71 eV below r²SCAN's, and its conduction-band bottom 0.35 eV above r²SCAN's, whose gap is 4.64 eV with the supercell's settings. These values leave out spin–orbit coupling, which narrows the ground state's gap by 0.04 eV. The 4f electrons of Tb are held in the core, so any band edge, level or trapping that they would bring is left out. Unless it is said below, a deep level stays put while those edges move, so its depth changes by that edge's shift.", "The level (+3/0) takes more than one electron at once (negative U), and there the charge +2 lies 0.06 eV higher and +1 lies 0.64 eV higher. At the level (0/−1) the hole is localised on a pair of O that were 2.82 Å apart. Its energy is taken from the orbital that it empties, in the distorted cell with that orbital filled, since r²SCAN would spread it out, and moves with the valence-band top from r²SCAN to HSE06.", "At a charge of −1, it has 6 O at 2.11 to 2.47 Å, where Tb had 8 O at 2.31 to 2.46 Å (of which 2 O are now 2.83 Å away), and lies 0.3 Å off the site. At a charge of +3, it has 6 O at 2.01 to 2.23 Å, where Tb had 8 O at 2.31 to 2.46 Å (of which 2 O are now 2.76 to 3.00 Å away), and lies 0.7 Å off the site, and one O atom has moved 1.9 Å off its site, and two O have formed a bond of 1.45 Å. At a charge of 0 the defect has the localised hole. It is shared by two O, which close from 2.82 to 2.44 Å and hold 52% and 31% of its orbital.", "At a charge of +1 it or the atoms near it can rearrange, but the best such structure that was found misses being stable by 0.64 eV where it comes nearest: it has 6 O at 1.98 to 2.27 Å, where Tb had 8 O at 2.31 to 2.46 Å (of which 2 O are now 2.86 to 2.96 Å away), and lies 0.5 Å off the site, and one O atom has moved 1.6 Å off its site, and two O have formed a bond of 1.49 Å.", "At a charge of 0 the defect can capture an electron from the conduction-band bottom, which frees 4.81 eV. The atoms then move, by 3.8 amu^½ Å in mass-weighted distance, and give 1.32 eV to phonons, so the emission peaks at 3.49 eV. Of that relaxation, 0.35 eV is the correction for the cell's size, mostly for the ions' polarisation beyond it. The motion and its forces are only those within the cell. By the forces that set off that motion, the phonons' mean energy is 44 meV, and so the Huang–Rhys factor is 30. That makes the band 0.57 eV wide at half its height in the cold, and 0.68 eV at 300 K. The two states' parabolas cross 2.3 eV up, which is the classical barrier to capture without light. Any error in HSE06's gap passes into these energies. Stiff modes rule the phonons' mean energy, so the Huang–Rhys factor is a lower bound. The electron is taken from its band's edge, though by this method it first traps itself in this crystal, by 0.62 eV, which would lower the zero-phonon line by as much. In our tests in GaN, this method's emission peaks were 0.15 to 0.9 eV too low.", "By this method a hole also traps itself in the perfect crystal, by 0.45 eV, so no more than the rest of its depth binds it to the defect.", "O₂ is taken as no richer than at 1000 K and 1 bar, and all else is at 0 K. With the Fermi level less than 0.01 eV above the valence-band top, or less than 2.25 eV below the conduction-band bottom, its energy is below zero, so it would form until it had pushed the Fermi level back.", "Another form of this crystal is 4 meV per atom lower, so this one may be unstable to a distortion that this supercell can't hold."]}, "run_times": {"this_property": ["Our DFT code, r²SCAN single point (12 atoms, 75 k-points): 6 s on 4 vCPUs (AMD EPYC).", "Our DFT code, HSE06 single point with band energies (12 atoms, 45 k-points, bands at 5 k-points): 50 s on 16 vCPUs (AMD EPYC).", "Our DFT code, r²SCAN single point with band energies (12 atoms, 128 k-points, bands at 4 k-points): 6 s on 4 vCPUs (AMD EPYC).", "Our DFT code, r²SCAN DFPT Γ-point phonons, permittivity and Born charges with their ground state (12 atoms, 75 k-points, 144-point k-mesh for the field's response in a reduced basis, 672-point k-mesh for the sum of the electric susceptibility): 3.7 min on 16 vCPUs (AMD EPYC).", "pydefect, finite-size charge corrections, 29 runs: 2 s each on 4 vCPUs, summing to 58 s.", "Its runs, timed or not, include those on the perfect crystal, and any on an element, but not those behind its hull of competing phases."]}}